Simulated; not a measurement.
{"conductor": "WC (WC type)", "boundary": "Σ13 (31-40) twin boundary", "disorientation_deg": 27.8, "series": ["The resistance of grain boundaries in WC (WC type): twins by 180° on planes through [0001]", "The resistance of grain boundaries in WC (WC type): twins by 180° about the boundary's normal", "The resistance of the Σ13 (31-40) twin boundary in WC type conductors"], "method": "Landauer transmission at zero bias between two semi-infinite perfect crystals, from plane-wave PAW DFT in our DFT code, in r²SCAN, PBEsol, LAK (the meta-GGA of Lebeda, Aschebrock and Kümmel) and PBEsol+SOC (with spin–orbit coupling), all on one structure. The junction's potential comes from a slab of 194 atoms, with about 25 Å or more of each crystal, k-points that span 57 Å or more, Fermi–Dirac occupations at 300 K and no search for lower electronic states. Each crystal's potential comes from a bulk run of its own. The plane waves fade out smoothly around 390 eV in r²SCAN, 390 eV in PBEsol, 570 eV in LAK and 390 eV in PBEsol+SOC. The conductance per area, G, is averaged over the electrons' energies at 300 K, with the atoms at rest, and is summed over 680 inequivalent k-points in r²SCAN, which the program refined. With G₁ and G₂ the perfect crystals' ballistic conductances, the specific resistance is 1/G − (1/G₁ + 1/G₂)/2, a formula that takes the arriving electrons' directions to be randomised. 1 fΩ m² is 10⁻¹⁵ Ω m². In r²SCAN, PBEsol, LAK and PBEsol+SOC we left out the program's second self-consistent run, at 300 K and on refined k-points.", "structure_found_by": "The clean boundary is flat, ordered and at 0 K. 1,445 trials on interatomic potentials, ranked by the learned potential PET-MAD, proposed its forms, at the crystal's own composition. r²SCAN relaxed the best in a periodic bicrystal, whose boundaries are about 12 Å apart, and this is the lowest that ended soundly, or the simplest that ties with it. It was then set between two perfect crystals at r²SCAN's lattice, which were held at the offset of that bicrystal's grains, and r²SCAN relaxed the 18 Å between them again, in a slab with about 7 Å or more of each.", "tests": "On 15 ordered grain boundaries in 11 conductors, 25 Å of each crystal in the slab changed the resistance by at most 0.5%. Relaxing a region about 10 Å thicker around each of those boundaries changed its resistance by at most 2%. As a second code, SIESTA with TBtrans repeated 200 of our smaller ordered boundaries in PBEsol, on the same structures and by the same formula. Of those, 95 had a guest, and 183 were drawn at random. It gave no result on 2 more. Our DFT code's whole resistance differed from SIESTA's by a median 1.3%, and by at most 20%.", "lab_check": "We found no usable measurement of the resistance of a boundary or fault in such a compound. On elemental metals' clean boundaries this method missed its lab check, as in earlier studies, since real polycrystals resisted up to several times as much.", "results": {"r²SCAN": {"specific_resistance_fOhm_m2": 20.3, "conductance_per_fOhm_m2": 0.04164, "perfect_crystal's_ballistic_conductance_per_fOhm_m2": 0.269, "percent_of_channels_reflected": 84.5, "program's_estimate_of_the_k_sum's_error_in_the_conductance_percent": 0.9}, "PBEsol": {"specific_resistance_fOhm_m2": 17.2, "conductance_per_fOhm_m2": 0.0486, "perfect_crystal's_ballistic_conductance_per_fOhm_m2": 0.3, "percent_of_channels_reflected": 83.8, "program's_estimate_of_the_k_sum's_error_in_the_conductance_percent": 0.9}, "LAK": {"specific_resistance_fOhm_m2": 25.4, "conductance_per_fOhm_m2": 0.03295, "perfect_crystal's_ballistic_conductance_per_fOhm_m2": 0.202, "percent_of_channels_reflected": 83.7, "program's_estimate_of_the_k_sum's_error_in_the_conductance_percent": 0.9}, "PBEsol+SOC": {"specific_resistance_fOhm_m2": 16.8, "conductance_per_fOhm_m2": 0.0488, "perfect_crystal's_ballistic_conductance_per_fOhm_m2": 0.272, "percent_of_channels_reflected": 82.1, "program's_estimate_of_the_k_sum's_error_in_the_conductance_percent": 0.9}}, "range_across_methods_as_percent_of_their_mean": 43.0, "resistivity_that_one_such_boundary_across_a_line_every_10_nm_would_add_uOhm_cm": {"r²SCAN": 203, "PBEsol": 172, "LAK": 254, "PBEsol+SOC": 168}, "copper_calculated_likewise": {"boundary": "Σ5 (210)[001] symmetric tilt boundary", "specific_resistance_fOhm_m2": {"r²SCAN": 0.142, "PBEsol": 0.14, "LAK": 0.146}, "this_boundary's_over_that": {"r²SCAN": 140, "PBEsol": 120, "LAK": 170}}, "the_boundary": {"about": "In r²SCAN, for the clean boundary in the periodic bicrystal. A bond joins unlike atoms within 2.75 Å. An atom is disturbed if its neighbours lie, as a root mean square, over a tenth of the shortest bond from their places in either grain.", "lattice_constants_A": [2.913, 2.913, 2.836], "energy_J_m2": 3.315, "excess_volume_A3_per_A2": 0.16, "repeat's_area_A2": 29.8, "the_boundary's_plane_is": "no mirror or glide plane", "disturbed_atoms_per_nm2": 53.7, "net_bonds_missing_per_nm2": 10.1, "shortest_distances_A": {"bicrystal": {"C–C": 2.56, "C–W": 2.02, "W–W": 2.81}, "bulk": {"C–C": 2.84, "C–W": 2.2, "W–W": 2.84}}}, "its_electrons": {"method": "r²SCAN", "percent_reflected_at_0.15_eV_below_the_Fermi_level_at_it_and_0.15_eV_above": [80, 85, 86], "least_and_most_Bader_charge_e": {"between_the_crystals": {"W": [1.04, 1.75], "C": [-1.52, -1.29]}, "in_the_lower_crystal": {"C": -1.49, "W": 1.49}}}, "structure": {"repeat_in_the_plane_A": [[2.8357, 0.0, 0.0], [0.0, 10.5018, 0.0]], "lower_crystal": {"fills_the_heights_below_A": 2.94, "vectors_A": [[2.8357, 0.0, 0.0], [0.0, 10.5018, 0.0], [0.0, -2.8274, 0.6996]], "atoms_A": [["W", 2.127, 7.732, 5.855], ["C", 3.545, 6.52, 7.021]]}, "atoms_between_A": [["W", 2.127, 8.535, 3.054], ["C", 0.709, 10.152, 3.513], ["W", 2.127, 5.706, 3.768], ["C", 0.709, 7.32, 4.221], ["W", 2.127, 2.89, 4.456], ["C", 0.709, 4.5, 4.946], ["W", 2.127, 0.058, 5.139], ["C", 0.709, 1.677, 5.604], ["W", 2.127, 7.722, 5.847], ["C", 0.709, 9.336, 6.288], ["W", 2.127, 4.896, 6.601], ["C", 0.709, 6.512, 7.032], ["W", 2.127, 2.096, 7.232], ["C", 0.709, 3.702, 7.811], ["W", 2.127, 9.743, 7.908], ["C", 0.709, 0.866, 8.306], ["W", 2.127, 6.926, 8.646], ["C", 0.709, 8.533, 9.096], ["W", 2.127, 4.065, 9.513], ["C", 0.709, 5.71, 9.841], ["W", 2.127, 1.29, 9.926], ["C", 0.709, 2.814, 10.676], ["W", 2.127, 9.0, 10.74], ["C", 0.709, 0.03, 10.796], ["W", 2.127, 6.27, 11.401], ["C", 0.709, 7.772, 11.878], ["W", 0.709, 1.246, 12.405], ["C", 2.127, 10.213, 12.912], ["W", 0.709, 4.051, 12.9], ["C", 2.127, 2.492, 13.468], ["W", 0.709, 6.772, 13.772], ["C", 2.127, 5.177, 14.17], ["W", 0.709, 9.656, 14.371], ["C", 2.127, 8.016, 14.853], ["W", 0.709, 2.01, 15.128], ["C", 2.127, 0.368, 15.568], ["W", 0.709, 4.776, 15.824], ["C", 2.127, 3.189, 16.294], ["W", 0.709, 7.614, 16.52], ["C", 2.127, 5.994, 16.984], ["W", 0.709, 10.449, 17.197], ["C", 2.127, 8.83, 17.672], ["W", 0.709, 2.769, 17.92], ["C", 2.127, 1.153, 18.375], ["W", 0.709, 5.596, 18.615], ["C", 2.127, 3.979, 19.083], ["W", 0.709, 8.427, 19.31], ["C", 2.127, 6.812, 19.777], ["W", 0.709, 0.747, 20.009], ["C", 2.127, 9.635, 20.476], ["W", 0.709, 3.576, 20.713], ["C", 2.127, 1.961, 21.175]], "upper_crystal": {"fills_the_heights_above_A": 21.293, "vectors_A": [[-2.8357, 0.0, 0.0], [0.0, -10.5018, 0.0], [0.0, 2.8274, 0.6996]], "atoms_A": [["W", 0.709, 2.77, 17.912], ["C", -0.709, 3.982, 19.078]]}}, "run_times": ["r²SCAN relaxation between two leads, in our DFT code (92 atoms): 87 s on 32 vCPUs (AMD EPYC 9755).", "r²SCAN transmission in our DFT code (194 atoms): 1,995 s on 32 vCPUs (Intel Xeon).", "PBEsol transmission in our DFT code (194 atoms): 2,331 s on 32 vCPUs (AMD EPYC).", "LAK transmission in our DFT code (194 atoms): 3,774 s on 32 vCPUs (Intel Xeon).", "PBEsol+SOC transmission in our DFT code (194 atoms): 737 s on one H100."]}